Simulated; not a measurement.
{"formula": "YSi2", "space_group": "P6/mmm", "property": "surface energy and work function", "of": {"face": "(1 0 -1 0)", "termination": "Si, with Y at 1.17 Å beneath it as cut"}, "method": {"name": "r²SCAN on a slab", "program": "dft", "known_error": "In our r²SCAN tests, work functions were 0.2 eV too low on average and up to 0.7 (37 faces of 16 crystals), and five elements' mean surface energies within 21% of measurement; compounds' are untested."}, "notes": ["The surface stress is rough: in our test on one face of a metal, it went from 0.8 to 1.9 N/m with the mesh and the thickness.", "The cut breaks 24.6 Y–Si (3.08 Å) and 12.3 Si–Si (2.35 Å) bonds per nm², for the two new faces together.", "The slab is bare and stoichiometric. A learned potential (PET-OMat) chose its cut and starting positions, from which r²SCAN relaxed it. A reconstruction may have been missed, and no other thickness was tried.", "The remaining notes are on the crystal's structure and ground state.", "A real form can lie above another if it is made at high pressure or temperature. DFT can also misrank two forms, as r²SCAN puts rutile above anatase, and hcp Co above bcc."], "values": {"surface_energy_J_per_m2": 0.78, "work_function_eV": 4.56, "tensile_surface_stress_averaged_over_directions_N_per_m": 0.1, "outer_atoms_move_out_from_slab_middle_A": {"Si": -0.15}}, "measured": ["Measured on YSi2 (phase not stated): work function 3.26 eV.", "Measured on YSi2 (phase not stated): work function 3 eV.", "Measured on YSi2 (phase not stated): work function 3.48 eV (thermionic emission)."], "structure": {"cell": {"a": 4.066, "c": 4.002}, "sites": [["Y", "1a", 0, 0, 0], ["Si", "2d", "1/3", "2/3", 0.5]], "relaxed_in": "r²SCAN", "starting_structure": "a calculated one from the Materials Project", "slab": {"atoms": 12, "thickness_A": 14.1, "surface_cell": {"a": 4.0, "b": 4.07, "gamma": 90.0}}}, "ground_state": {"method": "r²SCAN", "program": "dft", "energy_above_hull_meV_per_atom": 96, "magnetic_order": "none"}, "notes_on_the_results": {"notes": ["The remaining notes are on the crystal's structure and ground state.", "Another structure of this formula, one from the Materials Project in space group I4_1/amd, lies 17 meV per atom below the crystal."]}, "run_times": {"this_property": ["The learned potential PET-OMat, first guess at the structure, which DFT may not use (3 atoms): 7 s on 4 vCPUs (Intel Xeon).", "The learned potential PET-OMat, screening and relaxations of candidate slabs, 3 runs (at most 112 atoms): from 21 s (1 face) to 2.8 min (12 faces) on 16 vCPUs (AMD EPYC), summing to 3.5 min.", "r²SCAN relaxation in a fixed cell (18 atoms, 81 k-points, cell with vacuum, 4 steps): 3 s on one H100 GPU.", "r²SCAN relaxation in a fixed cell, 3 runs (cell with vacuum): from 8 s (12 atoms, 81 k-points, 4 steps) to 17 s (24 atoms, 54 k-points, 4 steps) on 16 vCPUs (AMD EPYC), summing to 34 s.", "r²SCAN single point, 4 runs: from 8 s (6 atoms, 1,904 k-points) to 18 s (24 atoms, 112 k-points, cell with vacuum) on 16 vCPUs (AMD EPYC), summing to 51 s.", "r²SCAN single point, 4 runs: from 6 s (3 atoms, 3,332 k-points) to 41 s (3 atoms, 4,900 k-points) on 4 vCPUs, summing to 82 s.", "Together these used 85 vCPU-minutes and 3 s of an H100.", "These runs were for 4 cuts of its faces together."]}}